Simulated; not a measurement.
{"formula": "V5O9", "space_group": "P-1", "property": "relaxed structure and ground state", "method": {"name": "r²SCAN+U (U = 1 eV on V)", "program": "dft", "in_general": "The crystal is relaxed with density functional theory in a plane-wave PAW code, using r²SCAN+U, with spin. That is r²SCAN, a meta-GGA functional, with Dudarev's U of 1.4 eV on Ti, 1 eV on V, 1 eV on Cr, 1.7 eV on Mn, 2.5 eV on Fe, 2.3 eV on Co, 2.4 eV on Ni, 2.7 eV on Mo and 3 eV on W. DFT starts from a learned potential's guess (PET-MAD or PET-OMat) where that lies near the starting structure, and from the starting structure too where the guess goes far. A few collinear magnetic orders are tried wherever a moment survives, and the relaxation keeps the starting symmetry unless such an order, or an order of the orbitals, lowers it. All this is at 0 K, for perfectly ordered crystals, without zero-point energy, spin–orbit coupling or long-range dispersion forces. Each U acts on the metal's d orbitals, made orthogonal to its neighbours' orbitals. Shinagawa et al. fitted the values to oxides' enthalpies and cathodes' voltages (2026, arXiv:2611.35542), and we refitted V's and Fe's to measured enthalpies, since theirs act on other orbitals and are too strong on these. With a U the d electrons can settle in several states. So where a magnetic ion's electrons have a choice of orbitals, or a magnet has little or no gap, the DFT code searches for the lowest state within the cell. Where its orbitals have less symmetry than the crystal, the atoms are free to follow. Bonding puts some charge into orbitals that are formally empty, most often under 0.4 of an electron for each orbital and spin, but up to about 0.75 in those that point at the anions around trivalent or tetravalent Mn or Ni. So a d shell's printed occupations add up to more than its ion's count, by about 0.3 for a divalent ion in an oxide, 1 for a trivalent one, 2 for a tetravalent one, and 2 to 4.5 where it is formally empty.", "caveats": ["The reference energies of O₂, F₂, Cl₂ and each metal with a U, and most values of U, were fitted to measured formation enthalpies, which may have included this crystal's."]}, "caution": "Some of these results are doubtful; see the notes after them.", "structure": {"cell": {"a": 5.5, "b": 6.962, "c": 8.405, "alpha": 70.55, "beta": 74.75, "gamma": 71.83}, "sites": [["V", "1a", 0, 0, 0], ["V", "1c", 0, 0.5, 0], ["V", "2i", 0.2659, 0.1832, 0.5754], ["V", "2i", 0.2781, 0.6776, 0.5833], ["V", "2i", 0.3599, 0.6634, 0.1962], ["V", "2i", 0.3594, 0.1449, 0.2125], ["O", "2i", 0.0281, 0.688, 0.756], ["O", "2i", 0.0636, 0.7022, 0.4194], ["O", "2i", 0.0907, 0.696, 0.0789], ["O", "2i", 0.2526, 0.9631, 0.136], ["O", "2i", 0.2873, 0.9961, 0.7942], ["O", "2i", 0.3113, 0.9643, 0.4647], ["O", "2i", 0.3718, 0.3498, 0.9772], ["O", "2i", 0.4087, 0.3488, 0.3269], ["O", "2i", 0.419, 0.3679, 0.633]], "relaxed_in": "r²SCAN+U (U = 1 eV on V)", "starting_structure": "a measured one from the Crystallography Open Database", "before_relaxation": {"space_group": "P-1", "cell": {"a": 5.472, "b": 7.002, "c": 8.352, "alpha": 69.5, "beta": 75.09, "gamma": 71.01}, "sites": [["V", "1a", 0, 0, 0], ["V", "1c", 0, 0.5, 0], ["V", "2i", 0.2776, 0.1763, 0.5753], ["V", "2i", 0.2829, 0.6731, 0.5795], ["V", "2i", 0.3466, 0.6634, 0.203], ["V", "2i", 0.35, 0.1549, 0.208], ["O", "2i", 0.0272, 0.6879, 0.7593], ["O", "2i", 0.063, 0.7005, 0.4184], ["O", "2i", 0.085, 0.6939, 0.0793], ["O", "2i", 0.2566, 0.9657, 0.1373], ["O", "2i", 0.2822, 0.9892, 0.8004], ["O", "2i", 0.3109, 0.9667, 0.4596], ["O", "2i", 0.3743, 0.3509, 0.977], ["O", "2i", 0.4056, 0.3499, 0.3226], ["O", "2i", 0.4173, 0.3655, 0.6333]]}}, "values": {"volume_Å3_per_atom": 10.13, "density_g_per_cm3": 4.67, "formation_energy_eV_per_atom": -2.495, "band_gap_eV": 0.0, "magnetic_order": "ferromagnetic", "net_spin_moment_μB_per_formula_unit": 7.0, "largest_atomic_spin_moment_μB": 1.42}, "measured": ["Measured at an unlisted temperature: a = 5.472 Å, b = 7.002 Å, c = 8.352 Å, α = 69.50°, β = 75.09° and γ = 71.01° (Journal of Solid State Chemistry, 1991; COD 1008536). The relaxed volume is 1.4% larger. In the measured cell, the relaxed fractional coordinates put every atom within 0.08 Å of its measured place."], "notes_on_the_results": {"notes": ["Relaxed V₅O₉: space group P-1, 28 atoms in the primitive cell, 10.13 Å³ per atom, 4.67 g/cm³", "Neighbours: V1, V2, V3 and V5 have 6 O at 1.73 to 2.21 Å [VO₆ octahedron, uneven bonds, angles 74 to 108°]. V4 has 6 O (1 at 1.72 and 5 at 1.95 to 2.15 Å) [VO₆ octahedron, uneven bonds, angles 75 to 108°]. V6 has 6 O at 1.88 to 2.08 Å [VO₆ octahedron, uneven bonds, angles 81 to 101°]. O1 and O2 have 3 V (1 at 1.72 to 1.73 and 2 at 1.97 to 2.17 Å). O3, O4, O5 and O7 have 3 V at 1.78 to 2.02 Å. O6, O8 and O9 have 4 V at 1.95 to 2.21 Å. The shortest V–V distance is 2.81 Å.", "Formation energy: −2.495 eV per atom, from V's fitted energy and O₂'s fitted energy.", "Magnetism: ferromagnetic, with a net moment of 7.00 μB per formula unit (μ₀M = 0.575 T). The moments within atomic spheres, whose radii are about 0.4 of each atom's shortest bond and so grow with it, are V1 1.24, V2 1.42, V3 0.87, V4 0.91, V5 1.07, V6 1.41, O1 −0.11, O2 −0.09, O3 −0.07, O4 −0.10, O5 −0.07, O7 −0.09 μB.", "This is the lowest state found from 48 collinear starts. On the structure relaxed from parallel spins, rougher runs with fewer k-points give the states these energies in meV per V, by the share of pairs that are opposed: parallel, 0; all of V3–V4 at 2.81 Å, none of V1–V5 at 2.89 Å, none of V3–V6 at 2.99 Å, none of V2–V6 at 3.01 Å, none of V4–V5 at 3.02 Å, none of V2–V4 at 3.41 Å, none of V2–V5 at 3.48 Å and none at 3.51 Å, +9.9; none of V3–V4 at 2.81 Å, none of V1–V5 at 2.89 Å, all of V3–V6 at 2.99 Å, none of V2–V6 at 3.01 Å, none of V4–V5 at 3.02 Å, none of V2–V4 at 3.41 Å, none of V2–V5 at 3.48 Å and none at 3.51 Å, +23. The list leaves out further states, from +23 up.", "Occupations of the d shells' natural orbitals, out of 1 for each spin, with U = 1 eV on V: V1, majority 0.88, 0.74, 0.32, 0.30, 0.17 and minority 0.27, 0.23, 0.11, 0.10, 0.09; V2, majority 0.93, 0.85, 0.31, 0.25, 0.21 and minority 0.24, 0.20, 0.11, 0.08, 0.06; V3, majority 0.95, 0.38, 0.32, 0.29, 0.26 and minority 0.28, 0.26, 0.18, 0.16, 0.10; V4, majority 0.95, 0.35 × 2, 0.33, 0.27 and minority 0.28, 0.25, 0.18, 0.15, 0.09. Other sites are left out.", "These electrons may settle in several states, and this is the lowest that a search found in this cell.", "Band gap (r²SCAN+U): none, or under 0.05 eV, as the valence and conduction bands touch or nearly do. The density of states at the Fermi level, averaged over about 0.1 eV, is 0.12 per eV per atom. Its spin polarisation is 100%, in favour of the majority spin. It is a half-metal: the minority spin has a gap of 3.39 eV, with the Fermi level 2.49 eV above the gap's lower edge."]}, "run_times": {"this_calculation": ["The learned potential PET-OMat, first guess at the structure, which DFT may not use (28 atoms): 11 s on 4 vCPUs (AMD EPYC).", "r²SCAN+U single point, 25 runs: from 7 s (28 atoms, 80 k-points, light settings) to 3.1 min (56 atoms, 40 k-points, spin-polarised, light settings) on 16 vCPUs, summing to 28 min.", "r²SCAN+U single point, 30 runs (spin-polarised): from 19 s (28 atoms, 24 k-points, light settings) to 12 min (56 atoms, 40 k-points, light settings) on 4 vCPUs, summing to 1.7 h.", "r²SCAN+U single point, 2 runs (spin-polarised, light settings): 6 s (112 atoms, 24 k-points) and 8 s (56 atoms, 40 k-points) on one H100 GPU.", "r²SCAN+U search for the lowest filling of the orbitals, 2 runs (28 atoms, 12 k-points, spin-polarised, light settings): 38 s to 2.4 min each on 4 vCPUs.", "r²SCAN+U relaxation, 4 runs (spin-polarised): from 2.3 min (28 atoms, 80 k-points, 10 steps) to 3.2 min (56 atoms, 45 k-points, 11 steps) on 16 vCPUs (AMD EPYC), summing to 11 min.", "r²SCAN+U relaxation, 4 runs (spin-polarised): from 7 s (28 atoms, 80 k-points, 9 steps) to 15 s (56 atoms, 45 k-points, 14 steps) on one H100 GPU, summing to 42 s.", "r²SCAN+U single point, 6 runs (56 atoms, spin-polarised): from 56 s to 7.0 min (both of those: 40 k-points, light settings) on 16 vCPUs (AMD EPYC), summing to 17 min.", "r²SCAN+U single point (56 atoms, 40 k-points, spin-polarised, light settings): 6.7 min on 32 vCPUs (Intel Xeon).", "r²SCAN+U single point, with its SCF unconverged (56 atoms, 40 k-points, spin-polarised, light settings): 4.4 min on 16 vCPUs (AMD EPYC).", "r²SCAN+U single point with band energies, 5 runs (28 atoms, 336 k-points, spin-polarised): from 46 s (bands at 15 k-points) to 1.9 min (bands at 30 k-points) on 16 vCPUs, summing to 6.4 min.", "r²SCAN+U single point with band energies (28 atoms, 336 k-points, bands at 60 k-points, spin-polarised): 5 s on one H100 GPU.", "Together these used 28 vCPU-hours and 61 s of an H100."]}}